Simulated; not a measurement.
{"material": "amorphous AlNbO₄ on monolayer WS₂", "family": "amorphous insulators on monolayer channels", "design": {"channel": "WS2", "host": "Al", "guest": "Nb", "share": 0.5, "nitrogen": 0}, "what": "one periodic stack of amorphous AlNbO₄ and monolayer WS₂, with two interfaces", "formula": "Al20Nb20W12H8O84S24", "method": "A stack is periodic, with one perfect trigonal prismatic sheet of 12 formula units between the two faces of a film of the insulator. The film was melted and quenched alone by the learned potential PET-MAD, with every mass set to 25 u, and four hydrogens on each face, which extra anions balance (two H₂O in an oxide). Restraints kept it within 21 Å, the anions apart, and each hydrogen on an anion near its face. That potential, with D3's dispersion, laid the sheet on the film and set the stack's height. Then r²SCAN+rVV10 relaxed its atoms for up to about eight steps at Γ, and r²SCAN at one other k-point lined up the sheet and the film's middle by the potentials at their atoms. The insulator's edges are medians over 6 cells of the glass alone, which PET-MAD quenched and r²SCAN relaxed. They are from PBE0 with 1/ε∞ of exact exchange, in one snapshot of PET-MAD's zero-point and 300 K vibrations. The sheet is cut from the 2H crystal, as r²SCAN+rVV10 relaxes that. Its edges are the free sheet's in HSE06, each moved as spin–orbit coupling moves r²SCAN's. The code is our DFT code, but for the crystal, the spin–orbit shifts and the glass's ε∞, which are VASP's.", "check_against_measurements": {"summary": "This method failed its check, against 20 barriers for holes by photoemission on MoS₂ and WS₂ of one or more layers. A change of insulator was 1.31 eV off (root mean square), where 0.5 was allowed and predicting no change gives 1.28. The values were 1.0 eV off, and the worst, one each of TiO₂ and ZnO, 2.5 eV. Three changes of channel on silica were 0.95 eV off, against 0.57. Six conduction edges by internal photoemission were from 0.4 eV too low to 1.4 eV too high. These figures are from before hydrogen was tethered to the anions in the melt. The channel's gap, which the barrier for electrons subtracts, is unchecked, as are the density, the permittivity and the bonds.", "properties": {}}, "caveats": ["The barriers rest on the dipoles of the film's faces, which the potential and the assumed amount of hydrogen set, and the standard errors leave that out. The potential feels no long-range field, and nothing keeps a film unpolarised. So a stack's barriers are for the film's middle, between faces whose own can differ by 2 eV. An insulator that is grown on a sheet may meet it quite differently, and its screening of the sheet's gap isn't included.", "A stack has a gap if r²SCAN gives it over 0.3 eV at its one k-point. The others are averaged in, and the mean is unsound if they are the majority.", "By our own rule, a cell is partly crystallised if its cations' strongest Bragg peak is over half a perfect crystal's. Glassy ones have 0.15 to 0.4 of it, and some lie between.", "The hybrid's gaps of these glasses can miss those of real films by about 2 eV either way. Silica's is 9.9 eV against a measured 8.9 (Afanas'ev and Stesmans, 2000).", "The quick quench leaves defects in some films, such as molecules of water, or silicon with under four anions."], "against_photoemission": "This very pair wasn't compared. In the check's Al₂O₃ on monolayer WS₂, the barrier for holes is 0.32 eV above one group's measured value. This design may miss by another amount.", "this_stack": {"electron_barrier_ev": 0.403, "hole_barrier_ev": 3.377, "r2scan_gap_at_one_k_point_ev": 1.001}, "mean_of_all_stacks": {"electron_barrier_ev": 0.404, "hole_barrier_ev": 3.374, "percent_with_a_gap": 100.0}, "partly_crystallised": false, "strongest_bragg_peak_of_the_cations": 0.239, "closest_pair_across_without_hydrogen": {"atoms": "S–O", "angstrom": 2.8}, "hydrogens_on_no_anion": 0, "oxygens_with_two_or_more_hydrogens": 1, "quench_ps": 14.7, "structure_from_learned_potential": {"lattice_angstrom": [[10.97, 0.0, 0.0], [-5.485, 9.5, 0.0], [0.0, 0.0, 25.933]], "sites_fractional": [["W", 0.1384, 0.6503, 0.0658], ["S", 0.8059, 0.3174, 0.0052], ["S", 0.8058, 0.3184, 0.1256], ["W", 0.3058, 0.9843, 0.0655], ["S", 0.9726, 0.6515, 0.0052], ["S", 0.9716, 0.6508, 0.1255], ["W", 0.1392, 0.1514, 0.0648], ["S", 0.8061, 0.8186, 0.0055], ["S", 0.8054, 0.8175, 0.1255], ["W", 0.306, 0.4843, 0.0648], ["S", 0.9719, 0.1508, 0.005], ["S", 0.9741, 0.1519, 0.1258], ["W", 0.4721, 0.8172, 0.0658], ["S", 0.139, 0.4848, 0.0051], ["S", 0.1402, 0.4841, 0.1256], ["W", 0.4721, 0.3172, 0.0639], ["S", 0.1391, 0.9835, 0.0052], ["S", 0.1393, 0.9853, 0.1254], ["W", 0.6389, 0.6507, 0.0652], ["S", 0.3056, 0.3184, 0.0039], ["S", 0.3065, 0.3174, 0.1242], ["W", 0.8073, 0.9853, 0.0661], ["S", 0.4729, 0.6527, 0.0052], ["S", 0.4726, 0.6503, 0.1255], ["W", 0.6397, 0.1513, 0.0655], ["S", 0.3046, 0.8166, 0.0062], ["S", 0.3057, 0.818, 0.126], ["W", 0.8057, 0.4844, 0.0652], ["S", 0.473, 0.149, 0.0047], ["S", 0.4728, 0.1524, 0.1251], ["W", 0.9724, 0.8175, 0.0656], ["S", 0.6402, 0.4854, 0.0043], ["S", 0.6373, 0.4828, 0.1243], ["W", 0.973, 0.3176, 0.0655], ["S", 0.6409, 0.9844, 0.0063], ["S", 0.6388, 0.9843, 0.1256], ["O", 0.223, 0.3346, 0.8389], ["O", 0.1553, 0.7998, 0.7462], ["O", 0.8756, 0.7952, 0.6793], ["O", 0.6905, 0.0649, 0.3477], ["O", 0.4945, 0.7373, 0.5425], ["O", 0.9471, 0.2895, 0.3074], ["Nb", 0.4406, 0.8798, 0.5646], ["Nb", 0.5403, 0.8871, 0.6961], ["Al", 0.7386, 0.7063, 0.2636], ["Nb", 0.9353, 0.4286, 0.7837], ["Nb", 0.8885, 0.4035, 0.5167], ["O", 0.5262, 0.1339, 0.4058], ["O", 0.3574, 0.9153, 0.8123], ["Al", 0.6845, 0.8267, 0.5273], ["O", 0.4586, 0.2819, 0.482], ["O", 0.3508, 0.6653, 0.8376], ["Nb", 0.6168, 0.4874, 0.4878], ["O", 0.0442, 0.3549, 0.5216], ["O", 0.5623, 0.2618, 0.7334], ["O", 0.6974, 0.5607, 0.7385], ["O", 0.6755, 0.9786, 0.5661], ["Nb", 0.9413, 0.9011, 0.3467], ["O", 0.5068, 0.8528, 0.4044], ["Al", 0.2871, 0.268, 0.6854], ["Nb", 0.3916, 0.5029, 0.8345], ["Nb", 0.2267, 0.6794, 0.7831], ["O", 0.0536, 0.7921, 0.508], ["Nb", 0.5112, 0.1197, 0.3342], ["Al", 0.2647, 0.0651, 0.6221], ["O", 0.087, 0.9323, 0.6034], ["O", 0.5575, 0.6498, 0.2655], ["O", 0.239, 0.2174, 0.6212], ["O", 0.8419, 0.8902, 0.2734], ["Nb", 0.2876, 0.9844, 0.7537], ["O", 0.2757, 0.4777, 0.593], ["O", 0.3998, 0.9258, 0.3205], ["Al", 0.7074, 0.1078, 0.5148], ["O", 0.4943, 0.5154, 0.3526], ["O", 0.3084, 0.4566, 0.4917], ["Al", 0.0399, 0.2531, 0.3502], ["O", 0.0053, 0.5647, 0.5646], ["O", 0.681, 0.5103, 0.4204], ["O", 0.3115, 0.6402, 0.311], ["O", 0.4552, 0.8203, 0.6334], ["O", 0.2175, 0.0777, 0.7999], ["O", 0.4446, 0.5429, 0.768], ["O", 0.4518, 0.4292, 0.675], ["O", 0.2134, 0.3204, 0.3234], ["Al", 0.2654, 0.1909, 0.4711], ["O", 0.0591, 0.5884, 0.8264], ["O", 0.7872, 0.6834, 0.8875], ["O", 0.1594, 0.1771, 0.523], ["O", 0.5171, 0.0391, 0.5126], ["O", 0.7696, 0.2523, 0.4716], ["O", 0.1802, 0.266, 0.7353], ["Al", 0.9128, 0.8943, 0.616], ["O", 0.6305, 0.6627, 0.4889], ["O", 0.503, 0.5585, 0.8943], ["Al", 0.1288, 0.8645, 0.4475], ["O", 0.438, 0.9986, 0.7094], ["O", 0.9876, 0.2263, 0.6125], ["O", 0.2245, 0.1958, 0.4088], ["Al", 0.6698, 0.6139, 0.3724], ["O", 0.404, 0.2012, 0.3208], ["O", 0.4745, 0.8988, 0.9151], ["O", 0.7728, 0.0657, 0.2392], ["Al", 0.5326, 0.3959, 0.6186], ["O", 0.9383, 0.0017, 0.7603], ["O", 0.6239, 0.7566, 0.6981], ["Nb", 0.7061, 0.9562, 0.4005], ["O", 0.9947, 0.8572, 0.408], ["O", 0.8908, 0.4779, 0.7197], ["Nb", 0.793, 0.0403, 0.8105], ["O", 0.7715, 0.4064, 0.813], ["Nb", 0.1424, 0.2963, 0.5718], ["O", 0.145, 0.5205, 0.7473], ["Al", 0.636, 0.4016, 0.7747], ["O", 0.2694, 0.7468, 0.5367], ["O", 0.5103, 0.4688, 0.562], ["O", 0.6604, 0.0967, 0.6595], ["O", 0.7157, 0.4954, 0.635], ["O", 0.9169, 0.0574, 0.3681], ["O", 0.1154, 0.0191, 0.321], ["O", 0.9576, 0.0926, 0.85], ["O", 0.6622, 0.8579, 0.8382], ["O", 0.7316, 0.9773, 0.4745], ["O", 0.7561, 0.4771, 0.5219], ["O", 0.2724, 0.0266, 0.4691], ["Al", 0.41, 0.5516, 0.546], ["O", 0.2628, 0.0865, 0.6955], ["Nb", 0.1044, 0.1601, 0.7946], ["Nb", 0.1526, 0.4586, 0.4554], ["O", 0.7131, 0.9852, 0.7408], ["O", 0.7181, 0.7975, 0.3852], ["Nb", 0.1095, 0.759, 0.5697], ["O", 0.0538, 0.3119, 0.4134], ["O", 0.7899, 0.2384, 0.567], ["O", 0.3343, 0.4132, 0.2343], ["O", 0.0248, 0.6906, 0.6434], ["O", 0.2076, 0.8009, 0.4033], ["O", 0.2765, 0.599, 0.4099], ["O", 0.8418, 0.9912, 0.6486], ["O", 0.6533, 0.0816, 0.8344], ["O", 0.3125, 0.9383, 0.5971], ["Nb", 0.5018, 0.8912, 0.8509], ["Al", 0.556, 0.5794, 0.7151], ["Al", 0.8123, 0.9049, 0.7085], ["O", 0.4738, 0.2117, 0.6274], ["O", 0.4046, 0.767, 0.7414], ["Nb", 0.3322, 0.7648, 0.3693], ["Nb", 0.86, 0.6079, 0.6784], ["O", 0.7872, 0.6331, 0.2149], ["O", 0.5108, 0.3914, 0.8231], ["Al", 0.5543, 0.1685, 0.6788], ["Al", 0.2517, 0.189, 0.3447], ["Al", 0.4588, 0.1206, 0.4668], ["O", 0.0171, 0.5193, 0.4632], ["Nb", 0.3859, 0.5202, 0.2977], ["O", 0.9233, 0.2537, 0.7876], ["O", 0.6521, 0.2222, 0.2861], ["Al", 0.7973, 0.1146, 0.6151], ["O", 0.8054, 0.684, 0.3248], ["Al", 0.7809, 0.1727, 0.2906], ["O", 0.8111, 0.8206, 0.5635], ["H", 0.6856, 0.013, 0.2209], ["H", 0.809, 0.5616, 0.2241], ["H", 0.8231, 0.9634, 0.2574], ["H", 0.4031, 0.4525, 0.2071], ["H", 0.6072, 0.6065, 0.894], ["H", 0.8219, 0.7762, 0.8734], ["H", 0.5276, 0.3602, 0.8558], ["H", 0.8343, 0.6425, 0.869]]}, "structure_after_r2scan": {"lattice_angstrom": [[10.97, 0.0, 0.0], [-5.485, 9.5, 0.0], [0.0, 0.0, 25.933]], "sites_fractional": [["W", 0.1241, 0.6408, 0.0648], ["S", 0.7911, 0.3078, 0.0043], ["S", 0.7917, 0.3088, 0.1254], ["W", 0.2908, 0.9742, 0.0646], ["S", 0.9577, 0.6412, 0.004], ["S", 0.9579, 0.6409, 0.125], ["W", 0.1241, 0.1409, 0.064], ["S", 0.7913, 0.809, 0.0044], ["S", 0.7908, 0.8076, 0.1253], ["W", 0.2912, 0.4746, 0.0642], ["S", 0.957, 0.1411, 0.004], ["S", 0.9598, 0.1423, 0.1254], ["W", 0.4576, 0.8083, 0.0651], ["S", 0.124, 0.4745, 0.004], ["S", 0.1251, 0.4744, 0.1252], ["W", 0.4573, 0.3073, 0.0634], ["S", 0.124, 0.9736, 0.0039], ["S", 0.1242, 0.9749, 0.125], ["W", 0.6242, 0.6413, 0.0645], ["S", 0.2904, 0.3079, 0.0031], ["S", 0.291, 0.3069, 0.1239], ["W", 0.7924, 0.9755, 0.0654], ["S", 0.4579, 0.6433, 0.0043], ["S", 0.4575, 0.6406, 0.1252], ["W", 0.6248, 0.142, 0.065], ["S", 0.2902, 0.8069, 0.0047], ["S", 0.2904, 0.8079, 0.1255], ["W", 0.7909, 0.4747, 0.0646], ["S", 0.4581, 0.1398, 0.0037], ["S", 0.4571, 0.142, 0.1249], ["W", 0.9575, 0.8075, 0.0648], ["S", 0.625, 0.4752, 0.0036], ["S", 0.6219, 0.4726, 0.1243], ["W", 0.958, 0.3079, 0.0648], ["S", 0.6269, 0.9758, 0.0056], ["S", 0.6244, 0.975, 0.1256], ["O", 0.2235, 0.3379, 0.8377], ["O", 0.1572, 0.8005, 0.745], ["O", 0.8781, 0.797, 0.6793], ["O", 0.6959, 0.0719, 0.3467], ["O", 0.4976, 0.7403, 0.5433], ["O", 0.9521, 0.2998, 0.3079], ["Nb", 0.4442, 0.8827, 0.5644], ["Nb", 0.5429, 0.8887, 0.6964], ["Al", 0.7443, 0.7144, 0.2647], ["Nb", 0.9371, 0.4246, 0.784], ["Nb", 0.8928, 0.4064, 0.516], ["O", 0.5332, 0.1411, 0.4059], ["O", 0.3576, 0.9172, 0.8116], ["Al", 0.6878, 0.8298, 0.5269], ["O", 0.4621, 0.2845, 0.4825], ["O", 0.3519, 0.6654, 0.836], ["Nb", 0.6191, 0.4891, 0.4877], ["O", 0.0497, 0.3607, 0.5216], ["O", 0.5659, 0.2655, 0.7334], ["O", 0.7011, 0.5625, 0.7391], ["O", 0.6779, 0.9811, 0.5663], ["Nb", 0.9463, 0.9088, 0.3468], ["O", 0.5148, 0.8644, 0.4045], ["Al", 0.2904, 0.2697, 0.6851], ["Nb", 0.3944, 0.5038, 0.8341], ["Nb", 0.2258, 0.6783, 0.7826], ["O", 0.0586, 0.7951, 0.5075], ["Nb", 0.5182, 0.1262, 0.334], ["Al", 0.2687, 0.0674, 0.622], ["O", 0.0905, 0.933, 0.6038], ["O", 0.5649, 0.6644, 0.2697], ["O", 0.2438, 0.2198, 0.6206], ["O", 0.8485, 0.8981, 0.2742], ["Nb", 0.2891, 0.9854, 0.7539], ["O", 0.281, 0.4805, 0.5935], ["O", 0.4059, 0.9311, 0.3214], ["Al", 0.7117, 0.1106, 0.5147], ["O", 0.4998, 0.5196, 0.3546], ["O", 0.3128, 0.4546, 0.4936], ["Al", 0.0461, 0.2622, 0.3494], ["O", 0.0067, 0.5678, 0.5643], ["O", 0.6887, 0.518, 0.4212], ["O", 0.3114, 0.6393, 0.3151], ["O", 0.4587, 0.8236, 0.6333], ["O", 0.2174, 0.0801, 0.7982], ["O", 0.4445, 0.5423, 0.767], ["O", 0.4563, 0.4305, 0.675], ["O", 0.219, 0.3257, 0.3236], ["Al", 0.2687, 0.1938, 0.4714], ["O", 0.06, 0.5873, 0.8257], ["O", 0.7763, 0.662, 0.875], ["O", 0.1599, 0.1774, 0.5226], ["O", 0.5212, 0.0424, 0.5123], ["O", 0.7777, 0.2537, 0.4708], ["O", 0.1783, 0.2641, 0.7336], ["Al", 0.916, 0.8965, 0.6162], ["O", 0.6289, 0.6636, 0.4896], ["O", 0.5005, 0.5562, 0.8946], ["Al", 0.132, 0.8687, 0.4467], ["O", 0.4418, 0.0012, 0.71], ["O", 0.9914, 0.2268, 0.6114], ["O", 0.2325, 0.1998, 0.4088], ["Al", 0.676, 0.6227, 0.3736], ["O", 0.4083, 0.2041, 0.3206], ["O", 0.4709, 0.8956, 0.9139], ["O", 0.7821, 0.0735, 0.2394], ["Al", 0.5382, 0.3976, 0.619], ["O", 0.938, 0.0012, 0.7607], ["O", 0.6263, 0.7574, 0.6981], ["Nb", 0.7133, 0.9662, 0.4002], ["O", 0.9971, 0.8637, 0.4088], ["O", 0.8948, 0.4795, 0.7206], ["Nb", 0.7938, 0.0332, 0.8118], ["O", 0.7722, 0.398, 0.8129], ["Nb", 0.1478, 0.2999, 0.571], ["O", 0.1475, 0.5198, 0.7468], ["Al", 0.6405, 0.4037, 0.7755], ["O", 0.2721, 0.7471, 0.5371], ["O", 0.5169, 0.4724, 0.5631], ["O", 0.6649, 0.1003, 0.66], ["O", 0.7213, 0.4976, 0.6356], ["O", 0.9233, 0.067, 0.3686], ["O", 0.1201, 0.0251, 0.321], ["O", 0.9598, 0.0894, 0.8505], ["O", 0.6607, 0.8526, 0.8376], ["O", 0.7367, 0.9801, 0.4751], ["O", 0.7561, 0.4749, 0.5219], ["O", 0.2766, 0.0292, 0.4695], ["Al", 0.4166, 0.5542, 0.5466], ["O", 0.268, 0.0894, 0.695], ["Nb", 0.1048, 0.1642, 0.7944], ["Nb", 0.162, 0.467, 0.4564], ["O", 0.7141, 0.9854, 0.7412], ["O", 0.7216, 0.8056, 0.3853], ["Nb", 0.1125, 0.7616, 0.5694], ["O", 0.0667, 0.3254, 0.4123], ["O", 0.7939, 0.2413, 0.5666], ["O", 0.3545, 0.4203, 0.2365], ["O", 0.0271, 0.6902, 0.6436], ["O", 0.2089, 0.804, 0.4026], ["O", 0.2921, 0.6163, 0.4169], ["O", 0.8439, 0.9928, 0.6488], ["O", 0.657, 0.0796, 0.8345], ["O", 0.3183, 0.9425, 0.5966], ["Nb", 0.5011, 0.8905, 0.8502], ["Al", 0.5593, 0.5804, 0.7153], ["Al", 0.8142, 0.9063, 0.7087], ["O", 0.4794, 0.2139, 0.6272], ["O", 0.405, 0.7683, 0.7409], ["Nb", 0.3381, 0.7717, 0.3695], ["Nb", 0.8641, 0.6098, 0.6794], ["O", 0.7825, 0.6325, 0.2168], ["O", 0.513, 0.3928, 0.8229], ["Al", 0.5578, 0.1707, 0.6794], ["Al", 0.2571, 0.1944, 0.3444], ["Al", 0.4625, 0.1236, 0.4663], ["O", 0.0212, 0.5232, 0.4631], ["Nb", 0.3949, 0.5266, 0.2991], ["O", 0.9317, 0.2523, 0.7878], ["O", 0.6576, 0.2294, 0.2858], ["Al", 0.8012, 0.1175, 0.6151], ["O", 0.8116, 0.6927, 0.3262], ["Al", 0.7875, 0.1813, 0.2898], ["O", 0.8151, 0.8249, 0.5634], ["H", 0.7019, 0.0289, 0.2169], ["H", 0.8128, 0.5668, 0.2254], ["H", 0.8301, 0.9711, 0.2573], ["H", 0.4254, 0.4552, 0.2099], ["H", 0.6038, 0.5996, 0.8948], ["H", 0.8312, 0.7623, 0.8805], ["H", 0.5289, 0.3626, 0.856], ["H", 0.842, 0.6279, 0.8757]]}, "definitions": "The barrier for holes is the channel's valence edge less the insulator's, and that for electrons is the insulator's conduction edge less the channel's. By our own rule, the glass's valence edge passes over one filled level for every 20 anions, which in oxides usually puts it 0.2 to 0.7 eV under the highest, and with nitrogen can put it further. Its conduction edge passes over up to as many empty levels that are spread over fewer than ten atoms.", "run_times": ["r²SCAN and HSE06 on the channel in our DFT code, 2 runs (3 to 12 atoms): 22 to 28 s each on 16 vCPUs (AMD EPYC, Intel Xeon).", "melt, quench and vibrations of the glass with PET-MAD, 6 runs (108 atoms): 1,263 to 2,820 s each on 4 vCPUs (AMD EPYC, Intel Xeon).", "r²SCAN relaxation of the glass in our DFT code, 6 runs (108 atoms): 169 to 514 s each on 16 vCPUs (AMD EPYC, Intel Xeon).", "levels of the glass in our DFT code, once with HSE06 and twice with dielectric-dependent PBE0, 6 runs (108 atoms): 266 to 486 s each on 16 vCPUs (AMD EPYC, Intel Xeon).", "melt and quench of the film with PET-MAD, 16 runs (132 atoms): 2,175 to 5,385 s each on 4 vCPUs (AMD EPYC).", "relaxation of the sheet on the film with PET-MAD and D3, 16 runs (168 atoms): 297 to 723 s each on 4 vCPUs (AMD EPYC, Intel Xeon).", "r²SCAN+rVV10 relaxation of the stack in our DFT code, 16 runs (168 atoms): 68 to 136 s each on 16 vCPUs (AMD EPYC, Intel Xeon)."]}